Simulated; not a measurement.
{"formula": "GdCd4O(BO3)3", "space_group": "Cm", "property": "relaxed structure and ground state", "method": {"name": "vdW-DF3-opt2", "program": "VASP 6.6.1", "in_general": "The crystal is relaxed with density functional theory in VASP, a plane-wave PAW code, using vdW-DF3-opt2, a nonlocal van der Waals functional, with spin. DFT starts from a learned potential's guess (PET-MAD or PET-OMat) where that lies near the starting structure, and from the starting structure too where the guess goes far. A few collinear magnetic orders are tried wherever a moment survives, and the relaxation keeps the starting symmetry unless such an order lowers it. All this is at 0 K, for perfectly ordered crystals, without zero-point energy, spin–orbit coupling or a Hubbard U. VASP gives the energies, forces and stresses, and our own optimiser moves the atoms and the cell, with the stress corrected for the finite cutoff."}, "caution": "Some of these results are doubtful; see the notes after them.", "values": {"volume_Å3_per_atom": 12.06, "density_g_per_cm3": 6.11, "formation_energy_eV_per_atom": -2.157, "band_gap_eV": 2.01, "least_direct_gap_eV": 2.15, "magnetic_order": "ferromagnetic", "net_spin_moment_μB_per_formula_unit": 7.0, "largest_atomic_spin_moment_μB": 6.78}, "structure": {"cell": {"a": 7.937, "b": 15.729, "c": 3.531, "beta": 99.88}, "sites": [["Gd", "2a", 0.0032, 0, -0.0082], ["Cd", "4b", 0.1446, 0.3875, 0.337], ["Cd", "4b", 0.2677, 0.1845, 0.6339], ["B", "2a", 0.3753, 0, 0.7083], ["B", "4b", 0.4591, 0.3036, 0.091], ["O", "2a", 0.2011, 0, 0.5793], ["O", "2a", 0.8234, 0, 0.4204], ["O", "4b", 0.0976, 0.1428, 0.069], ["O", "4b", 0.298, 0.3246, 0.8976], ["O", "4b", 0.4615, 0.0768, 0.7718], ["O", "4b", 0.4831, 0.2329, 0.324]], "relaxed_in": "vdW-DF3-opt2", "starting_structure": "a measured one from the Crystallography Open Database", "before_relaxation": {"space_group": "Cm", "cell": {"a": 7.992, "b": 15.777, "c": 3.494, "beta": 100.22}, "sites": [["Gd", "2a", 0, 0, 0], ["Cd", "4b", 0.1487, 0.3878, 0.3389], ["Cd", "4b", 0.2664, 0.1782, 0.6449], ["B", "2a", 0.3818, 0, 0.7086], ["B", "4b", 0.4558, 0.3014, 0.0906], ["O", "2a", 0.2108, 0, 0.5966], ["O", "2a", 0.8248, 0, 0.4146], ["O", "4b", 0.094, 0.1472, 0.0786], ["O", "4b", 0.2939, 0.3209, 0.8846], ["O", "4b", 0.4627, 0.0771, 0.7616], ["O", "4b", 0.4752, 0.2303, 0.2996]]}}, "measured": ["Measured at an unlisted temperature: a = 7.992 Å, b = 15.777 Å, c = 3.494 Å and β = 100.22° (Zou et al., Journal of Materials Chemistry, 2012; COD 7208618). The relaxed volume is 0.2% larger. In the measured cell, the relaxed fractional coordinates put every atom within 0.11 Å of its measured place."], "notes_on_the_results": {"notes": ["Relaxed GdCd₄O(BO₃)₃: space group Cm, 18 atoms in the primitive cell, 12.06 Å³ per atom, 6.11 g/cm³", "Neighbours: Gd has 6 O at 2.25 to 2.38 Å [GdO₆ octahedron, angles 76 to 104°; 2 more O at 3.19 Å]. Cd1 has 6 O at 2.26 to 2.36 Å [CdO₆ octahedron, angles 79 to 102°]. Cd2 has 7 O at 2.28 to 2.83 Å [1 more O at 2.95 Å]. B1 and B2 have 3 O at 1.38 to 1.40 Å. O1 has 1 B at 1.38 Å and 2 Gd at 2.32 and 2.38 Å. O2 has 2 Gd at 2.25 and 2.26 Å and 2 Cd at 2.26 Å. O3 has 1 B at 1.40 Å, 2 Cd at 2.30 and 2.31 Å and 1 Gd at 2.37 Å. O4 and O5 have 1 B at 1.38 to 1.39 Å and 3 Cd at 2.28 to 2.39 Å. O6 has 1 B at 1.38 Å and 4 Cd (2 at 2.28 to 2.31 and 2 at 2.67 to 2.83 Å). The shortest Cd–B distance is 2.75 Å, Cd–Cd 3.45 Å, Gd–Gd 3.53 Å and Gd–Cd 3.73 Å.", "Formation energy: −2.157 eV per atom, from hcp Gd (space group P6_3/mmc, antiferromagnetic in vdW-DF3-opt2, unlike the real metal), hcp Cd (space group P6_3/mmc), α-rhombohedral B (space group R-3m) and O₂ molecules.", "Magnetism: undecided, since the lowest states are too close to rank with confidence. One has opposed spins and no net moment, and the results here are for another, which is ferromagnetic, with a net moment of 7.00 μB per formula unit (μ₀M = 0.376 T). The moments within atomic spheres, whose radii are about 0.4 of each atom's shortest bond and so grow with it, are Gd 6.78 μB.", "No state is clearly lower than this one, of those found from seven collinear starts. On the structure relaxed from parallel spins, rougher runs with fewer k-points give the states these energies in meV per Gd, by the share of Gd–Gd pairs that are opposed: all at 3.53 Å, all at 7.94 Å and half at 8.81 Å, −4.6; all at 3.53 Å, none at 7.94 Å and none at 8.81 Å, −4.2; half at 3.53 Å, all at 7.94 Å and half at 8.81 Å, −3.3; none at 3.53 Å, all at 7.94 Å and half at 8.81 Å, −1.9; parallel, 0. With the full k-points, and relaxed only where that promised a gain, the best other state lies 4.2 meV per Gd lower. That is within these runs' error, and here parallel spins are shown. The list leaves out further states, from −0.7 up.", "Band gap (vdW-DF3-opt2): 2.01 eV, indirect, from the zone-boundary point k = (0, 1, 0) to Γ. Both edges belong to the majority spin. The least direct gap within one spin is 2.15 eV, at Γ. Here k is in the reciprocal axes of the conventional cell."]}, "run_times": {"this_calculation": ["VASP, vdW-DF3-opt2 single point, 15 runs (spin-polarised): from 58 s (18 atoms, 32 k-points, light settings) to 55 min (72 atoms, 36 k-points) on 32 vCPUs, summing to 2.0 h.", "The learned potential PET-OMat, finite-difference Hessian to precondition DFT's relaxation, 2 runs: 14 s (18 atoms) and 33 s (72 atoms) on 4 vCPUs (AMD EPYC).", "VASP, vdW-DF3-opt2 relaxation, 2 runs (spin-polarised, 4 steps): 4.0 min (18 atoms, 24 k-points) and 41 min (72 atoms, 8 k-points) on 32 vCPUs.", "VASP, vdW-DF3-opt2 single point with band energies (18 atoms, 144 k-points, bands at 106 k-points, spin-polarised): 8.0 min on 32 vCPUs (AMD EPYC).", "Together these used 91 vCPU-hours."]}}